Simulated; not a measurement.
{"formula": "KLi2NpBr6", "space_group": "R3", "property": "magnetic ground state among collinear orders", "method": {"name": "r²SCAN+U (U = 1 eV on Np)", "program": "dft", "known_error": "Our tests don't give its error for the magnetic order of a compound of Np or Pu, and it can choose the wrong order, or give one to a crystal that really has none."}, "notes": ["The moments are spins alone, and a site's is that within a sphere whose radius is about 0.4 of its atom's shortest bond.", "The values with spin–orbit coupling rest on a further run, with no atom moved and the spins started along c. All the others leave it out. A small change in an actinide's spin doesn't show that the coupling matters little.", "The moments on neptunium are the spins alone, without the orbital moment, which opposes the spin and is usually as large or larger. The real moments on neptunium, and their order, may be quite different, or they may vanish."], "caution": "Some of these results are doubtful; see the notes after them.", "values": {"magnetic_order": "ferromagnetic", "kind_of_order_is_decided_in_this_method": false, "net_moment_μB_per_formula_unit": 4.0, "magnetisation_T": 0.15, "site_moments_μB": {"Np": 3.79}, "with_spin_orbit": {"sizes_of_spin_moments_μB": {"Np": 3.66}, "net_spin_moment_μB_per_formula_unit": 3.88}, "without_it_on_the_same_k_points": {"sizes_of_spin_moments_μB": {"Np": 3.79}, "net_spin_moment_μB_per_formula_unit": 4.0}, "list_of_orders": [{"order": "parallel spins", "energy_meV_per_magnetic_atom": 0}, {"order": "spins opposed in 2/3 of the Np–Np pairs at 7.31 Å and 1/3 at 7.83 Å", "energy_meV_per_magnetic_atom": 0.1}, {"order": "spins opposed in none of the Np–Np pairs at 7.31 Å and all at 7.83 Å", "energy_meV_per_magnetic_atom": 0.1}, {"order": "spins opposed in 2/3 of the Np–Np pairs at 7.31 Å and 2/3 at 7.83 Å", "energy_meV_per_magnetic_atom": 0.1}]}, "structure": {"cell": {"a": 7.309, "c": 19.788}, "sites": [["K", "3a", 0, 0, 0], ["Li", "3a", 0, 0, 0.2108], ["Li", "3a", 0, 0, 0.7147], ["Np", "3a", 0, 0, 0.5179], ["Br", "9b", 0.0006, 0.3596, 0.4534], ["Br", "9b", 0.084, 0.7437, 0.284]], "relaxed_in": "r²SCAN+U (U = 1 eV on Np)", "starting_structure": "a calculated one from the Alexandria database"}, "ground_state": {"method": "r²SCAN+U", "program": "dft", "energy_above_hull_meV_per_atom": 49}, "notes_on_the_results": {"notes": ["By their coarse meshes of k-points, the list's energies can be several meV off.", "The magnetic order is undecided, since the lowest states are too close to rank with confidence. One of them has opposed spins and no net moment, and the values are for another. The spins lie 7.3 Å or more apart and hardly couple, so they would be paramagnetic at all but the lowest temperatures.", "This is the lowest state found from four collinear starts. The list's distances and energies, per Np, are from rougher runs with fewer k-points, on the structure relaxed from parallel spins. With the full k-points, and relaxed only where that promised a gain, the best other state lies 0.1 meV per Np higher.", "The electrons with a U may settle in several states, and this is the lowest that a search found in this cell."]}}